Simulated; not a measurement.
{"formula": "GaCrBr2F", "space_group": "P4/mmm", "property": "magnetic ground state among collinear orders", "method": {"name": "r²SCAN+U (U = 1 eV on Cr)", "program": "dft", "known_error": "On oxides and halides with a U in our tests, it told rightly whether a magnet has a net moment or is an antiferromagnet in 158 of 184, missed measured ordered moments by 0.3 μB on average, and gave an order to 10 of 11 that really have none. Its competing phases and elements may have used any of our builds. Put on one zero, their energies agreed within 0.13 meV per atom in nine of ten, but about one magnetic run in fifty ended in another state."}, "notes": ["The moments are spins alone, and a site's is that within a sphere whose radius is about 0.4 of its atom's shortest bond."], "caution": "Some of these results are doubtful; see the notes after them.", "values": {"magnetic_order": "antiferromagnetic", "kind_of_order_is_decided_in_this_method": true, "net_moment_μB_per_formula_unit": 0.0, "site_moments_μB": {"Cr": [3.05, -3.05]}, "list_of_orders": [{"order": "the ground state's order (spins opposed in all of the Cr–Cr pairs at 3.90 Å and none at 5.42 Å)", "energy_meV_per_magnetic_atom": -19.6}, {"order": "spins opposed in all of the Cr–Cr pairs at 3.90 Å and half at 5.42 Å", "energy_meV_per_magnetic_atom": -10.9}, {"order": "parallel spins", "energy_meV_per_magnetic_atom": 0}, {"order": "spins opposed in all of the Cr–Cr pairs at 3.90 Å and all at 5.42 Å", "energy_meV_per_magnetic_atom": 4.2}]}, "structure": {"cell": {"a": 5.428, "c": 3.891}, "sites": [["Ga", "1a", 0, 0, 0], ["Cr", "1d", 0.5, 0.5, 0.5], ["Br", "2e", 0, 0.5, 0.5], ["F", "1c", 0.5, 0.5, 0]], "relaxed_in": "r²SCAN+U (U = 1 eV on Cr)", "starting_structure": "a calculated one from the Alexandria database"}, "ground_state": {"method": "r²SCAN+U", "program": "dft", "energy_above_hull_meV_per_atom": 107}, "notes_on_the_results": {"notes": ["By their coarse meshes of k-points, the list's energies can be several meV off.", "Spins are opposed in all of the Cr–Cr pairs at 3.89 Å and in none at 5.43 Å. The spins form alternating (001) layers, 3.9 Å apart. The pairs that Br or F bridges at over 140° are Cr–F–Cr at 3.89 Å (180°), all opposed; and Cr–Br–Cr at 5.43 Å (180°), all parallel.", "This is the lowest state found from six collinear starts. The list's distances and energies, per Cr, are from rougher runs with fewer k-points, on the structure relaxed from parallel spins. With the two compared states relaxed and with the full k-points, this state lies 16.8 meV per Cr below parallel spins. The list leaves out further states, from +8.8 up.", "The Cr ions lie on a symmetry axis and, by a rough count from the net moment, may have their d level partly filled, and no run started from a Jahn–Teller distortion that alternates from ion to ion. So r²SCAN+U could have missed a gap that needs such a distortion, or an order of the orbitals or charges.", "The electrons with a U may settle in several states, and this is the lowest that a search found in this cell.", "The crystal comes out as a metal with its U, which suits insulators: a U favours moments, and an order of charges or orbitals that would open a gap can be missed."]}}